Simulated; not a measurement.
{"formula": "Tl2Ba2CaCu2O8", "space_group": "I4/mmm", "property": "magnetic moments under pressure", "method": {"name": "r²SCAN, from cells of slightly less and more volume with the shape and atoms relaxed, at 0 K", "program": "dft", "known_error": "In our tests of r²SCAN on three strongly magnetic metals, the net moment's fall with pressure was within 12% of the measured one in two of them, but three times too small in YFe₂, and in 29 crystals whose d ln m/d ln V was 1 or more, another meta-GGA found no magnetic order in half, and typically differed by a factor of two in the rest."}, "notes": ["The values leave out spin–orbit coupling.", "The remaining notes are on the crystal's structure and ground state.", "r²SCAN binds monovalent Cu in oxides too weakly against divalent Cu and the metal, by about 0.1 eV for each Cu atom in our test against measurement. So it makes Cu₂O unstable against CuO and Cu, though the real one is stable.", "Without a U, r²SCAN can turn an insulating oxide or halide with moments into a metal.", "r²SCAN can give a metal moments that are too large, or that the real one lacks, and can choose the wrong order."], "caution": "The crystal's structure or ground state is in some doubt; see the notes after the results.", "structure": {"cell": {"a": 3.846, "c": 29.985}, "sites": [["Tl", "4e", 0, 0, 0.2878], ["Ba", "4e", 0, 0, 0.1166], ["Ca", "2a", 0, 0, 0], ["Cu", "4e", 0, 0, 0.4496], ["O", "4e", 0, 0, 0.2195], ["O", "4e", 0, 0, 0.3545], ["O", "8g", 0, 0.5, 0.0519]], "relaxed_in": "r²SCAN", "starting_structure": "a calculated one from the Materials Project"}, "values": {"log_moment_slope_with_log_volume": 1.97, "hydrostatic_bulk_modulus_GPa": 91.4}, "measured": ["Measured: bulk modulus 120 GPa (adiabatic)."], "ground_state": {"method": "r²SCAN", "program": "dft", "energy_above_hull_meV_per_atom": 3, "magnetic_order": "antiferromagnetic"}, "notes_on_the_results": {"notes": ["With 2% less and more volume (steps of 0.02 in ln V), and the shape and atoms relaxed, in the same magnetic order, the pressure changes by +1.94 and −1.72 GPa, which is a bulk modulus of 91.4 GPa. Each 1% of volume changes a by 0.29% and c by 0.42%.", "The integral of the spin density's size, which is 0.08 μB per atom, changes by −3.75% when squeezed and by +4.12% when stretched, so d ln m/d ln V is 1.97.", "The remaining notes are on the crystal's structure and ground state.", "Learned potentials relaxed some other structures of this formula and put them higher, and DFT didn't calculate them, so one may still be lower."]}, "run_times": {"this_property": ["r²SCAN relaxation in a fixed cell, 6 runs (30 atoms, 196 k-points, spin-polarised): from 65 s (2 steps) to 8.9 min (5 steps) on 16 vCPUs (AMD EPYC), summing to 16 min."]}}